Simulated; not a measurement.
{"series": "Au through openings in monolayer 1T-TiS₂", "what_changes": "the opening", "about": "These values are gathered from the members' own records, and the series may have further members that aren't given here. A pair of members is compared in the methods that have both. The methods disagree on it if two put it in opposite orders, each by more than any stated margin, and it's otherwise too close to tell if one is within that margin. Signs are counted likewise. A percentage is null where the mean size is within the margin. Agreement between methods doesn't show that they're right.", "quantities": [{"quantity": "the barrier for one neutral atom to pass through, from where it lands on the upper face (0 where it falls into the opening; a low one can hide a deep trap, as it leaves out the energy to get away), in eV", "methods_and_checks": ["Plane-wave PAW DFT in our DFT code, on a neutral, free-standing sheet. r²SCAN+rVV10 (in TaS₂ and NbS₂, rev-vdW-DF2) relaxed the minima and paths, which the learned potential PET-MAD-S 1.6 proposed, and the other functionals are single points at its structures. The barriers are unchecked, as we found no measured one for a metal's passage through a known opening. Against related measurements, mostly on supported sheets or bulk crystals, r²SCAN+rVV10 missed two of our marks. Taking a top under the free atom's energy plus 0.3 eV as passable, it gave 4 of 5 reported outcomes (3 of them inferred with DFT's help), but not the only one that was blocked, Au at bilayer silica. For K on graphene it gave a binding 46% (0.46 eV) stronger, and a height just over 7% lower, than those on graphite, against marks of 25% and 7%. It met our marks on 6 bond lengths in graphene's holes (1.2% off on average; 4 are EXAFS fits of N-doped carbon powders) and on adatoms' sites and magnetism (5 of 6 right, but not Co's site). The search can miss a lower path or minimum. A second one, with other random starts and twice the effort, moved 5 of 58 random cases' barriers by over 0.1 eV: one down by 0.4 eV (53%), and four up by 8 to 14%. Another learned potential led DFT to a barrier over 0.1 eV lower in 2 of 27 (by 4 to 5%), and to such a deeper minimum in 1 of 28 (by 7% of its binding). Cells about twice as large moved 10 barriers by 0.05 eV on average (1.5% of their mean, but 45% of the smallest), and their binding energies by up to 7%, though the cases that depend most on the k-mesh weren't among them. In 4 cases VASP, on the same structures, differed by up to 0.02 eV in the barrier (at most 8%) and up to 0.13 eV in the binding energy (29% of that one)."], "members": [{"member": "no defect", "r²SCAN+rVV10": 2.03, "HSE06+rVV10": 1.77, "rev-vdW-DF2": 1.99, "RPBE": 2.11}, {"member": "one S vacancy in the upper face", "r²SCAN+rVV10": 2.62, "HSE06+rVV10": 2.43, "rev-vdW-DF2": 2.57, "RPBE": 2.74}, {"member": "two S vacancies, one in each face and as close as they can be", "note": "In r²SCAN+rVV10 the opening holds the atom 1.8 eV more tightly than the perfect sheet does, so getting away costs more than passing. ", "r²SCAN+rVV10": 1.41, "HSE06+rVV10": 1.52, "rev-vdW-DF2": 1.29, "RPBE": 1.49}], "agreement": {"margin": 0.1, "all methods": {"on_each_member's_sign": {"agree": 3, "disagree": 0}, "on_each_pair's_order": {"agree": 3, "disagree": 0}}, "HSE06+rVV10 against r²SCAN+rVV10": {"on_each_member's_sign": {"agree": 3, "disagree": 0}, "on_each_pair's_order": {"agree": 3, "disagree": 0}, "mean_difference": -0.113, "mean_absolute_difference_as_percent_of_the_mean_size": 9.2, "mean_absolute_difference_in_changes_between_members_as_percent_of_their_mean_size": 30.6}, "rev-vdW-DF2 against r²SCAN+rVV10": {"on_each_member's_sign": {"agree": 3, "disagree": 0}, "on_each_pair's_order": {"agree": 3, "disagree": 0}, "mean_difference": -0.07, "mean_absolute_difference_as_percent_of_the_mean_size": 3.5, "mean_absolute_difference_in_changes_between_members_as_percent_of_their_mean_size": 6.6}, "RPBE against r²SCAN+rVV10": {"on_each_member's_sign": {"agree": 3, "disagree": 0}, "on_each_pair's_order": {"agree": 3, "disagree": 0}, "mean_difference": 0.0933, "mean_absolute_difference_as_percent_of_the_mean_size": 4.6, "mean_absolute_difference_in_changes_between_members_as_percent_of_their_mean_size": 3.3}}}, {"quantity": "the atom's binding energy in the deepest minimum that was found at the opening with the sheet's atoms in their places, from the free atom (positive where it binds), in eV", "methods_and_checks": ["Plane-wave PAW DFT in our DFT code, on a neutral, free-standing sheet. r²SCAN+rVV10 (in TaS₂ and NbS₂, rev-vdW-DF2) relaxed the minima and paths, which the learned potential PET-MAD-S 1.6 proposed, and the other functionals are single points at its structures. The barriers are unchecked, as we found no measured one for a metal's passage through a known opening. Against related measurements, mostly on supported sheets or bulk crystals, r²SCAN+rVV10 missed two of our marks. Taking a top under the free atom's energy plus 0.3 eV as passable, it gave 4 of 5 reported outcomes (3 of them inferred with DFT's help), but not the only one that was blocked, Au at bilayer silica. For K on graphene it gave a binding 46% (0.46 eV) stronger, and a height just over 7% lower, than those on graphite, against marks of 25% and 7%. It met our marks on 6 bond lengths in graphene's holes (1.2% off on average; 4 are EXAFS fits of N-doped carbon powders) and on adatoms' sites and magnetism (5 of 6 right, but not Co's site). The search can miss a lower path or minimum. A second one, with other random starts and twice the effort, moved 5 of 58 random cases' barriers by over 0.1 eV: one down by 0.4 eV (53%), and four up by 8 to 14%. Another learned potential led DFT to a barrier over 0.1 eV lower in 2 of 27 (by 4 to 5%), and to such a deeper minimum in 1 of 28 (by 7% of its binding). Cells about twice as large moved 10 barriers by 0.05 eV on average (1.5% of their mean, but 45% of the smallest), and their binding energies by up to 7%, though the cases that depend most on the k-mesh weren't among them. In 4 cases VASP, on the same structures, differed by up to 0.02 eV in the barrier (at most 8%) and up to 0.13 eV in the binding energy (29% of that one)."], "members": [{"member": "no defect", "r²SCAN+rVV10": 1.85, "HSE06+rVV10": 1.49, "rev-vdW-DF2": 1.68, "RPBE": 0.87}, {"member": "one S vacancy in the upper face", "r²SCAN+rVV10": 3.43, "HSE06+rVV10": 3.0, "rev-vdW-DF2": 3.19, "RPBE": 2.17}, {"member": "two S vacancies, one in each face and as close as they can be", "r²SCAN+rVV10": 3.67, "HSE06+rVV10": 3.43, "rev-vdW-DF2": 3.36, "RPBE": 2.39}], "agreement": {"margin": 0.1, "all methods": {"on_each_member's_sign": {"agree": 3, "disagree": 0}, "on_each_pair's_order": {"agree": 3, "disagree": 0}}, "HSE06+rVV10 against r²SCAN+rVV10": {"on_each_member's_sign": {"agree": 3, "disagree": 0}, "on_each_pair's_order": {"agree": 3, "disagree": 0}, "mean_difference": -0.343, "mean_absolute_difference_as_percent_of_the_mean_size": 11.5, "mean_absolute_difference_in_changes_between_members_as_percent_of_their_mean_size": 10.4}, "rev-vdW-DF2 against r²SCAN+rVV10": {"on_each_member's_sign": {"agree": 3, "disagree": 0}, "on_each_pair's_order": {"agree": 3, "disagree": 0}, "mean_difference": -0.24, "mean_absolute_difference_as_percent_of_the_mean_size": 8.0, "mean_absolute_difference_in_changes_between_members_as_percent_of_their_mean_size": 7.7}, "RPBE against r²SCAN+rVV10": {"on_each_member's_sign": {"agree": 3, "disagree": 0}, "on_each_pair's_order": {"agree": 3, "disagree": 0}, "mean_difference": -1.17, "mean_absolute_difference_as_percent_of_the_mean_size": 39.3, "mean_absolute_difference_in_changes_between_members_as_percent_of_their_mean_size": 16.5}}}]}